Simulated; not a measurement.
{"fragment": "BHBr2", "formula": "BHBr2", "face": "Mo(321)", "about": "Part of a network of reactions for the thermal atomic layer deposition of Mo on itself. The slab was cut from the crystal at rev-vdW-DF2's lattice (a = 3.149 Å), and is 8.2 Å thick, with its lowest 45% of atoms held. It has narrow (110) terraces, between close-packed steps. In rev-vdW-DF2's tests of this slab with Cl, CO and an adatom, a finer k-mesh than the energies' moved an energy of adsorption by up to 0.02 eV (0.9%), a wider cell (where the site was the same) by 0.010 eV (0.5%), and more held layers by 0.007 eV (0.4%), where the percentages are of those energies' mean size.", "method": "Plane-wave PAW DFT. rev-vdW-DF2 made the structures and vibrations, from starts that learned potentials proposed, and r²SCAN+rVV10, optB88-vdW and RPBE are single points on those structures. optB88-vdW is close kin to rev-vdW-DF2, so their agreement shows little, and RPBE has no dispersion, so it binds large fragments too weakly. A star marks what is adsorbed. Each fragment is alone in its cell on a clean face, where a film that grows is crowded and rough. Energies are electronic, with no zero-point energy unless they say so. The slab is Mo66, with its lowest 30 atoms held, in a cell of 1.11 nm² by 25 Å, with a dipole correction. Its k-mesh is 2×2 shifted for structures and 3×3 for energies, which are extrapolated from a Gaussian smearing of 0.2 eV. Each energy had a search for lower electronic states. rev-vdW-DF2's also tested for a magnet, and the other methods have spin only where it found one. Free molecules and solids were relaxed in rev-vdW-DF2 too, in cells and meshes of their own, and each method has one cutoff for them and the slab. Atoms count as bonded within 1.22 times the sum of their covalent radii plus 0.1 Å, and hollows of different stacking aren't told apart. Wavenumbers are with the slab held still, so by the reduced mass the stretch of a bond to one of its atoms is too low, by up to about half where that atom is much the lighter.", "search": "The learned potential PET-MAD relaxed 112 starts, which were made by docking it at random sites. It then tried 64 changes to the lowest. Another learned potential relaxed 144 more starts. DFT relaxed 4 of the proposed structures.", "known_errors": ["Against 9 binding energies of H, O and small molecules on Ru, Rh and Ir, derived from measurements, the mean absolute error was 0.33 eV (29% of the mean size) in rev-vdW-DF2, 0.49 (43%) in r²SCAN+rVV10, 0.33 (29%) in optB88-vdW and 0.29 (25%) in RPBE. In rev-vdW-DF2, all of them were too strong. RPBE's error is mostly that of NH₃ and two alkanes, which it binds too weakly or not at all. In rev-vdW-DF2, 7 differences between them of over 0.2 eV (0.61 on average) were 25% off, and 100% had the right sign. So rev-vdW-DF2 missed our pass mark (0.2 eV and 25%, with differences under 50% off and 85% right in sign). Trends between faces are barely tested. No measured case had a halogen, a precursor or a large ligand, or was on Mo or a compound.", "A random 75 early fragments were searched again, about three times as hard and from another seed. In rev-vdW-DF2 that found a state over 0.1 eV lower (3% of a mean formation energy) in 6 of them, by at most 0.8 eV. The larger ones among them had had about 50 to 65 starts on PET-MAD, where later ones have 112."], "first_starts_that_became_something_else_on_PET-MAD": {"BH* + 2 Br*": 60, "BHBr* + Br*": 36}, "adsorption_energy_eV": {"reaction": "BHBr2(g) → BHBr2*", "rev-vdW-DF2": -2.86, "r²SCAN+rVV10": -3.17, "optB88-vdW": -2.76, "RPBE": -1.84, "range": "1.33 eV, 50% of their mean size (0.41 eV without RPBE)", "signs": "agree"}, "formation_energy_eV": {"reaction": "2 HBr(g) + BH3(g) → BHBr2* + 2 H2(g)", "rev-vdW-DF2": -4.42, "r²SCAN+rVV10": -4.73, "optB88-vdW": -4.33, "RPBE": -3.27, "range": "1.46 eV, 35% of their mean size (0.40 eV without RPBE)", "signs": "agree"}, "desorption": {"about": "Whole, by detailed balance with an ideal gas, assuming that every collision sticks with no barrier, on 15 sites a nm². It may react sooner. The adsorbate's atoms vibrate harmonically on a rigid slab, with imaginary modes and those under 50 cm⁻¹ raised to that, which understates the entropy of what is loosely bound.", "°C": [200, 300, 400], "rev-vdW-DF2_zero_point_change_on_adsorbing_eV": -0.01, "free_energy_of_adsorption_at_10_Pa_eV": {"rev-vdW-DF2": [-1.58, -1.33, -1.07], "r²SCAN+rVV10": [-1.9, -1.64, -1.39], "optB88-vdW": [-1.49, -1.24, -0.98], "RPBE": [-0.57, -0.31, -0.06]}, "log10_rate_constant_per_s": {"rev-vdW-DF2": [-13.1, -7.9, -4.3], "r²SCAN+rVV10": [-16.5, -10.7, -6.7], "optB88-vdW": [-12.1, -7.1, -3.6], "RPBE": [-2.3, 1.0, 3.3], "range": [14.2, 11.7, 10.0], "range_without_RPBE": [4.4, 3.6, 3.1]}}, "in_rev-vdW-DF2": {"bonded": "Br to 1 Mo; B to 3 Mo; H to 1 Mo; Br to 2 Mo", "bonds_to_the_slab_Å": {"Br1–Mo(s)": [2.72], "B2–Mo(s)": [2.29, 2.32, 2.63], "H3–Mo(s)": [2.01], "Br4–Mo(s)": [2.69, 2.95]}, "own_bonds_Å": {"Br1–B2": 2.06, "B2–H3": 1.27, "B2–Br4": 2.15}, "bader_charge_e": -0.86, "bader_charges_e": {"Br1": -0.46, "B2": 0.6, "H3": -0.54, "Br4": -0.45}, "work_function_eV": {"clean": 4.45, "with_it": 4.37}, "d_band_centre_of_the_bonded_atoms_when_clean_eV": -0.18, "largest_move_of_a_slab_atom_Å": 0.11, "wavenumbers_cm-1": "38 56 65 98 112 149 324 408 499 784 1112 2029", "poses_and_their_eV_above_it_on_the_structures_mesh": [["Br to 1 Mo; B to 3 Mo; H to 1 Mo; Br to 2 Mo", 0.0], ["Br to 1 Mo (×2); B to 3 Mo; H to 1 Mo", 0.01], ["Br to 2 Mo; B to 3 Mo; H to 1 Mo; Br to 1 Mo", 0.02], ["Br to 1 Mo (×2); B to 3 Mo; H to 1 Mo", 0.11]], "structure_Å": "Br1 0.00 0.00 2.73; B2 0.76 -1.47 1.51; H3 1.91 -1.79 1.93; Br4 -0.27 -3.35 1.66; Mo(s) 0.39 0.30 0.06; Mo(s) -0.58 -2.05 -0.68; Mo(s) 2.49 -1.61 0.02; Mo(s) 1.40 -3.99 -0.68"}, "run_times": ["a search for a fragment's poses with the learned potential PET-MAD (70 atoms): 427 s on 16 vCPUs (Intel Xeon).", "relaxations with a learned potential, and not DFT (70 atoms): 33 s on one shared H100.", "rev-vdW-DF2 relaxation of a slab, 5 runs (66 to 70 atoms): 29 to 189 s each on 16 vCPUs (AMD EPYC, Intel Xeon).", "rev-vdW-DF2 single point on a slab, with a search for lower electronic states, 4 runs (66 to 70 atoms): 16 to 399 s each on 16 vCPUs (AMD EPYC).", "r²SCAN+rVV10 single point on a slab, with a search for lower electronic states, 2 runs (66 to 70 atoms): 117 to 218 s each on 16 vCPUs (AMD EPYC, Intel Xeon).", "optB88-vdW single point on a slab, with a search for lower electronic states, 2 runs (66 to 70 atoms): 36 to 61 s each on 16 vCPUs (AMD EPYC).", "RPBE single point on a slab, with a search for lower electronic states, 2 runs (66 to 70 atoms): 34 to 84 s each on 16 vCPUs (AMD EPYC).", "rev-vdW-DF2 force constants of an adsorbate by finite differences in the DFT code (70 atoms): 428 s on 16 vCPUs (AMD EPYC)."]}